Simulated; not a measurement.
{"formula": "RuPtGaAl", "space_group": "F-43m", "property": "Bader charges", "method": {"name": "r²SCAN, with Bader's analysis of the density", "program": "our DFT code", "known_error": "In our tests on over 100 crystals, our DFT code's and VASP's mean charges of an element differed by 0.01 e in the median, and by about 0.3 e at most, in perchlorates, where our DFT code's match a calculation with all the electrons."}, "notes": ["A Bader charge is not an oxidation state: in a salt it's usually smaller, and in an alloy it also counts how the atoms share the space.", "Our own script averages the atoms' charges, and gives any maximum of the density on a bond between two like atoms of a non-metal or metalloid to those atoms.", "Electrons between the atoms, as in an electride, count as an atom's unless the density has a maximum there.", "The values leave out spin–orbit coupling."], "values": {"mean_charges_e": {"Ru": -1.1, "Pt": -1.8, "Ga": 0.74, "Al": 2.16}, "mean_basin_volumes_Å3": {"Ru": 18.4, "Pt": 21.4, "Ga": 10.4, "Al": 4.8}}, "structure": {"cell": {"a": 6.036}, "sites": [["Ru", "4a", 0, 0, 0], ["Pt", "4b", 0.5, 0.5, 0.5], ["Ga", "4c", 0.25, 0.25, 0.25], ["Al", "4d", 0.75, 0.75, 0.75]], "relaxed_in": "r²SCAN", "starting_structure": "a calculated one from the Alexandria database"}, "ground_state": {"method": "r²SCAN", "program": "our DFT code", "energy_above_hull_meV_per_atom": 66, "magnetic_order": "none"}, "run_times": {"this_property": ["Our DFT code, r²SCAN single point with Bader charges (4 atoms, 16×16×16 k-mesh): 21 s on 4 vCPUs (Intel Xeon)."]}}